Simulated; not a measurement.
{"formula": "In3SbTe2", "space_group": "Immm", "property": "band gap", "method": {"name": "HSE06, without phonons or spin–orbit coupling, but for the values that name the coupling", "program": "dft", "known_error": "In our tests HSE06 closed several narrow gaps, of up to 0.3 eV, and an optical one of 0.75 eV. A zero can also be false where the real crystal has a lower symmetry."}, "notes": ["The calculation keeps the crystal's symmetry, so it could miss a gap that needs orbitals or charges to order, or atoms to pair."], "caution": "The crystal's structure or ground state is in some doubt; see the notes after the results.", "values": {"band_gap_eV": 0.0, "band_gap_with_spin_orbit_eV": 0.0}, "structure": {"cell": {"a": 4.344, "b": 6.1, "c": 13.062}, "sites": [["In", "2a", 0, 0, 0], ["In", "4i", 0, 0, 0.3413], ["Sb", "2d", 0.5, 0, 0.5], ["Te", "4j", 0.5, 0, 0.1718]], "relaxed_in": "r²SCAN+rVV10", "starting_structure": "a calculated one from the Materials Project"}, "ground_state": {"method": "r²SCAN+rVV10", "program": "dft", "energy_above_hull_meV_per_atom": 43, "band_gap_eV": 0.0, "band_gap_with_spin_orbit_eV": 0.0, "magnetic_order": "none"}, "notes_on_the_results": {"notes": ["When HSE06 is made self-consistent with spin–orbit coupling, there is still no gap.", "The remaining notes are on the crystal's structure and ground state.", "Learned potentials relaxed some other structures of this formula and put them higher, and DFT didn't calculate them, so one may still be lower."]}, "run_times": {"this_property": ["HSE06 single point with band energies (6 atoms, 135 k-points, bands at 8 k-points): 1.9 min on 16 vCPUs (AMD EPYC).", "r²SCAN+SOC single point with band energies (6 atoms, 160 k-points, with a search for the band edges over many further k-points): 17 s on 16 vCPUs (AMD EPYC).", "HSE06+SOC single point with band energies (6 atoms, 135 k-points, bands at 4 k-points): 37 min on 16 vCPUs (AMD EPYC).", "r²SCAN single point, 2 runs (6 atoms): 6 s (48 k-points) and 17 s (540 k-points) on 4 vCPUs (AMD EPYC).", "r²SCAN single point with band energies (6 atoms, 243 k-points, bands at 220 k-points): 11 s on 16 vCPUs (AMD EPYC).", "Together these used 10 vCPU-hours."]}}